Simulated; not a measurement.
{"formula": "ScMgRh4Ga2", "space_group": "P4/mmm", "property": "relaxed structure and formation energy", "method": {"name": "r²SCAN", "program": "dft", "known_error": "On alloys and other crystals with few anions or none in our tests, it missed measured formation enthalpies by 0.05 eV per atom and volumes by 1.5% on average. Its competing phases and elements may have used any of our builds. Put on one zero, their energies agreed within 0.13 meV per atom in nine of ten, but about one magnetic run in fifty ended in another state."}, "notes": ["A learned potential took the relaxation's first steps, and DFT finished it. No distortion of lower symmetry was looked for, except any that an order of spins or orbitals brings, so the crystal may be unstable against one.", "The hull is built from a list of measured and predicted phases of these elements, in the same method. Most of those were relaxed by a learned potential and then loosely by DFT, which in a few left the potential's cell as it was.", "In our tests the cohesive energies of 22 transition metals missed by 0.4 eV per atom on average, and a compound carries its elements' errors in proportion.", "The states at the Fermi level are averaged over about 0.1 eV.", "A label such as Ga1 counts that element's sites, in the structure's order.", "The formation energy is relative to hcp Sc (ferromagnetic in r²SCAN, unlike the real metal; the moments lower that metal by about 40 meV per Sc atom), hcp Mg, fcc Rh and α-Ga.", "Our list of phases has no other structure of this formula, so none was compared."], "structure": {"cell": {"a": 4.324, "c": 6.13}, "sites": [["Sc", "1a", 0, 0, 0], ["Mg", "1d", 0.5, 0.5, 0.5], ["Rh", "4i", 0, 0.5, 0.2543], ["Ga", "1b", 0, 0, 0.5], ["Ga", "1c", 0.5, 0.5, 0]], "relaxed_in": "r²SCAN", "before_relaxation": {"source": "a calculated one from the Open Quantum Materials Database", "space_group": "P4/mmm", "cell": {"a": 4.362, "c": 6.193}, "sites": [["Sc", "1a", 0, 0, 0], ["Mg", "1d", 0.5, 0.5, 0.5], ["Rh", "4i", 0, 0.5, 0.2545], ["Ga", "1b", 0, 0, 0.5], ["Ga", "1c", 0.5, 0.5, 0]]}}, "values": {"formation_energy_eV_per_atom": -0.896, "energy_above_hull_meV_per_atom": 0, "cohesive_energy_eV_per_atom": 5.04, "band_gap_eV": 0.0, "states_at_fermi_level_per_eV_per_atom": 0.22, "unenhanced_sommerfeld_coefficient_mJ_per_K2_per_mol_of_atoms": 0.51, "density_g_per_cm3": 8.99, "volume_Å3_per_atom": 14.33, "magnetic_order": "none", "dimensions_of_bonding": 3, "is_polar": false, "nearest_neighbours_Å": {"Mg–Rh": 2.64, "Rh–Ga": 2.64, "Sc–Rh": 2.67}, "neighbours": {"Sc": "8 Rh at 2.67 Å and 6 Ga at 3.06 Å", "Mg": "8 Rh at 2.64 Å and 6 Ga at 3.06 Å", "Rh": "2 Mg at 2.64 Å, 4 Ga (2 at 2.64 and 2 at 2.67 Å), 2 Sc at 2.67 Å and 6 Rh (1 at 3.01, 4 at 3.06 and 1 at 3.12 Å)", "Ga1": "8 Rh at 2.64 Å, 4 Mg at 3.06 Å and 2 Sc at 3.06 Å", "Ga2": "8 Rh at 2.67 Å, 4 Sc at 3.06 Å and 2 Mg at 3.06 Å"}, "lowest_mixture_of_other_formulas": [{"formula": "MgRh2Ga", "space_group": "Fm-3m", "share_of_atoms": 0.5, "formation_energy_eV_per_atom": -0.731, "structure_is_from": "the Materials Project"}, {"formula": "ScRh2Ga", "space_group": "Fm-3m", "share_of_atoms": 0.5, "formation_energy_eV_per_atom": -1.038, "structure_is_from": "the Materials Project"}], "energy_above_that_mixture_meV_per_atom": -11}, "notes_on_the_results": {"notes": ["The relaxed crystal is itself among the listed phases, one from OQMD.", "No lower state came from starting with parallel spins."]}, "run_times": {"relaxation_and_ground_state": ["The learned potential PET-MAD, first guess at the structure, which DFT may not use (8 atoms): 13 s on 4 vCPUs (AMD EPYC).", "r²SCAN single point, 5 runs (8 atoms): from 6 s (256 k-points, light settings) to 13 s (768 k-points) on 4 vCPUs (AMD EPYC), summing to 49 s.", "r²SCAN relaxation (8 atoms, 360 k-points, 5 steps): 17 s on 4 vCPUs (AMD EPYC).", "r²SCAN single point with band energies (8 atoms, 392 k-points, bands at 186 k-points): 15 s on 4 vCPUs (AMD EPYC).", "Together these used 6.3 vCPU-minutes."]}}